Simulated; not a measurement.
{"formula": "YFe2Al10", "space_group": "Cmcm", "property": "altermagnetism and spin splitting", "method": {"name": "r²SCAN", "program": "dft", "known_error": "Its classing of a given order agreed with a second analysis for all 137 antiferromagnets in our tests, so it is as sure as the calculated order and structure."}, "caution": "The crystal's structure or ground state is in some doubt; see the notes after the results.", "structure": {"cell": {"a": 8.881, "b": 10.086, "c": 8.913}, "sites": [["Y", "4c", 0, 0.1251, 0.25], ["Fe", "8d", 0.25, 0.25, 0], ["Al", "8e", 0.2275, 0, 0], ["Al", "8f", 0, 0.1596, 0.5972], ["Al", "8f", 0, 0.3755, 0.0506], ["Al", "8g", 0.1506, 0.6288, 0.25], ["Al", "8g", 0.228, 0.3603, 0.25]], "relaxed_in": "r²SCAN", "starting_structure": "a calculated one from the Materials Project"}, "values": {"is_altermagnet": false, "largest_spin_moment_within_a_sphere_μB": 0.85, "best_other_order_less_best_altermagnet_meV_per_magnetic_atom": -5.1}, "ground_state": {"method": "r²SCAN", "program": "dft", "energy_above_hull_meV_per_atom": 0, "magnetic_order": "antiferromagnetic"}, "notes_on_the_results": {"notes": ["In the calculated order, spins are opposed in all of the Fe–Fe pairs at 4.44 Å and in all at 4.46 Å. The real crystal's pattern can be another.", "It isn't an altermagnet, since a translation takes one spin's atoms to the other's, which makes the two spins' bands the same at every k-point. Of the orders that were searched, the best altermagnet lies 5.1 meV per Fe higher. That compares the best order of each sort on the structure and k-points of the search's rougher runs, and so leaves out what each gains by relaxing.", "The remaining notes are on the crystal's structure and ground state.", "Only some starts reach its moments, and DFT often gives such a metal moments that the real one lacks, so this one's may not be real."]}}